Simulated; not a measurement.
{"formula": "Nb6O", "space_group": "C2/m", "property": "relaxed structure and formation energy", "method": {"name": "r²SCAN", "program": "dft", "known_error": "On alloys and other crystals with few anions or none in our tests, it missed measured formation enthalpies by 0.05 eV per atom and volumes by 1.5% on average. Its competing phases and elements may have used one too. Put on one zero, their energies agreed within 0.13 meV per atom in nine of ten, but about one magnetic run in fifty ended in another state."}, "notes": ["A learned potential took the relaxation's first steps, and DFT finished it. No distortion of lower symmetry was looked for, except any that an order of spins or orbitals brings, so the crystal may be unstable against one.", "The hull is built from a list of measured and predicted phases of these elements, in the same method. Most of those were relaxed by a learned potential and then loosely by DFT, which in a few left the potential's cell as it was.", "In our tests the cohesive energies of 22 transition metals missed by 0.4 eV per atom on average, and a compound carries its elements' errors in proportion.", "The states at the Fermi level are averaged over about 0.1 eV.", "A label such as Nb1 counts that element's sites, in the structure's order.", "The formation energy is relative to bcc Nb and O₂ molecules.", "Our list of phases has no other structure of this formula, so none was compared."], "structure": {"cell": {"a": 4.896, "b": 9.68, "c": 4.883, "beta": 96.1}, "sites": [["Nb", "4i", 0.2865, 0, 0.7164], ["Nb", "8j", 0.2416, 0.1653, 0.2432], ["O", "2a", 0, 0, 0]], "relaxed_in": "r²SCAN", "before_relaxation": {"source": "a guess, made by putting other elements into another crystal's structure, and relaxing or resizing it with learned potentials", "space_group": "C2/m", "cell": {"a": 4.893, "b": 9.675, "c": 4.898, "beta": 95.82}, "sites": [["Nb", "4i", 0.2864, 0, 0.7129], ["Nb", "8j", 0.2411, 0.164, 0.2418], ["O", "2a", 0, 0, 0]]}}, "values": {"formation_energy_eV_per_atom": -0.622, "energy_above_hull_meV_per_atom": 12, "cohesive_energy_eV_per_atom": 6.54, "band_gap_eV": 0.0, "states_at_fermi_level_per_eV_per_atom": 0.62, "unenhanced_sommerfeld_coefficient_mJ_per_K2_per_mol_of_atoms": 1.45, "density_g_per_cm3": 8.28, "volume_Å3_per_atom": 16.44, "magnetic_order": "none", "dimensions_of_bonding": 3, "is_polar": false, "nearest_neighbours_Å": {"Nb–O": 2.07}, "neighbours": {"Nb1": "1 O at 2.07 Å and 13 Nb at 2.80 to 3.33 Å", "Nb2": "1 O at 2.25 Å and 12 Nb at 2.80 to 3.37 Å", "O": "6 Nb (2 at 2.07 and 4 at 2.25 Å) [ONb₆ octahedron]"}, "lowest_mixture_of_other_formulas": [{"formula": "Nb", "share_of_atoms": 0.714}, {"formula": "NbO", "space_group": "Pm-3m", "share_of_atoms": 0.286, "formation_energy_eV_per_atom": -2.218, "structure_is_from": "the Materials Project"}], "energy_above_that_mixture_meV_per_atom": 12}, "notes_on_the_results": {"notes": ["The relaxed crystal is itself among the listed phases, one built by analogy with a form of Ta₆O.", "No lower state came from starting with parallel spins."]}, "run_times": {"relaxation_and_ground_state": ["The learned potential PET-MAD, first guess at the structure, which DFT may not use (7 atoms): 11 s on 4 vCPUs (Intel Xeon).", "r²SCAN single point, 5 runs (7 atoms): from 8 s (90 k-points, spin-polarised) to 20 s (750 k-points) on 4 vCPUs (AMD EPYC), summing to 65 s.", "r²SCAN relaxation, 2 runs (7 atoms): 8 s (360 k-points, 6 steps) and 14 s (750 k-points, 5 steps) on 16 vCPUs (AMD EPYC).", "r²SCAN single point with band energies (7 atoms, 384 k-points, bands at 558 k-points): 14 s on 16 vCPUs (AMD EPYC).", "Together these used 15 vCPU-minutes."]}}